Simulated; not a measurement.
{"material": "Ru on O-terminated diamond(110)", "family": "contacts to diamond", "design": {"semiconductor": "diamond", "face": "(110)", "contact": "Ru", "termination": "O"}, "name": "Ru on O-terminated diamond(110)", "semiconductor": "diamond", "semiconductor_face": "(110)", "contact": "Ru", "contact_structure": "hcp", "contact_space_group": "P6_3/mmc", "spin": "none, so any magnetic order is left out", "terminating_element": "O", "segregated_element": null, "method": "Periodic cells of alternating semiconductor and contact, each with two interfaces and its own orientation of the contact, which takes the strain. The learned potential PET-MAD chose each cell's endings and arrangement. Our DFT code then relaxed all but the semiconductor's middle in r²SCAN (PAW, 480 eV). A barrier joins r²SCAN's Fermi level to the bulk's HSE06 band edges through the electrostatic potential in that middle, with spin–orbit coupling in the valence edge. It and the interface energy are means of the cell's two interfaces. The interface energy is against the bulk semiconductor and the strained contact, whose strain energy is the learned potential's, at the chemical potentials given, which are in the middle of any range that is left free, and against the pure element for any added atoms. That with no reservoir has each cell at the potentials that favour it least, of those that the two crystals allow. A relaxation has settled once its forces are under 0.12 eV/Å and the next step promises under 0.03 eV, or once they are under 0.35 eV/Å and two steps have gained under 0.03 eV.", "check_against_measurements": {"summary": "This method failed its comparison with measurements on such contacts. Against published hole barriers of 38 contacts on bare or terminated diamond, it was 0.62 eV off (root mean square), and 0.31 eV too high on average. The difference between two contacts or terminations was 0.66 eV off, which ties with the 0.67 eV of predicting none. Compounds and interface energies are unchecked. That comparison came before terminated faces were made to keep their order, and a rerun of most of those cases was no better. The calculated gap is 5.30 eV, against a measured 5.47 (as quoted by Baumann and Nemanich, Journal of Applied Physics 83, 2072, 1998). So these values are this method's, and aren't known to be a real contact's.", "properties": {}}, "notes": ["with one cell, the barrier is that of the arrangement found, and another search could give a different one", "every interface is clean and at 0 K; the search lets the outer 3 to 4 Å of each crystal mix, which for a reactive metal can take up most or all of the contact, as that may be only 11 Å thick", "the search is short and can miss the lowest arrangement, and the barriers have no image lowering or band bending", "the k-mesh is shifted to leave out the zone's centre, so states at a band's very edge aren't sampled; a negative barrier means that the Fermi level lies in the band, and its size is rough", "VASP supplied the band edges' small steps from the k-mesh to the true extrema, and the spin–orbit shift", "each face has one terminating atom for each of its outer atoms, and the search favoured arrangements that keep that layer on it under the contact"], "electron_barrier_eV": 3.51, "hole_barrier_eV": 1.78, "hse06_band_gap_eV": 5.3, "interface_energy_J_per_m2": 3.17, "interface_energy_with_no_reservoir_J_per_m2": 3.17, "values_are": "means over the cells", "cells_without_a_result": 0, "barrier_standard_error_eV": 0.52, "barrier_standard_error_is": "from the 0.52 eV by which such a contact's cells usually scatter", "chemical_potentials_against_the_elements_eV": {"C": 0.0, "Ru": 0.0}, "cells": [{"contact_face": "(10-10)", "contact_strains_percent": [0.1, -6.7], "area_angstrom2": 53.8, "formula": "C180O24Ru59", "electron_barrier_eV": 3.51, "hole_barrier_eV": 1.78, "interface_energy_J_per_m2": 3.17, "k_mesh": [6, 4, 1], "largest_force_eV_per_angstrom": 0.207, "relaxation_settled": true, "thickest_mixed_layer_angstrom": 0.0, "contact_atoms": 59, "contact_atoms_over_3.6_angstrom_from_the_semiconductors": 50, "structure_from_the_learned_potential": {"lattice_angstrom": [[-5.035, 0.0, 0.0], [-2.518, -10.682, 0.0], [-0.974, -2.293, 36.191]], "species": ["Ru", "Ru", "Ru", "Ru", "Ru", "Ru", "Ru", "Ru", "Ru", "Ru", "Ru", "Ru", "Ru", "Ru", "Ru", "Ru", "Ru", "Ru", "Ru", "Ru", "O", "O", "O", "O", "O", "O", "O", "O", "O", "O", "O", "O", "C", "C", "C", "C", "C", "C", "C", "C", "C", "C", "C", "C", "C", "C", "C", "C", "C", "C", "C", "C", "C", "C", "C", "C", "C", "C", "C", "C", "C", "C", "C", "C", "C", "C", "C", "C", "C", "C", "C", "C", "C", "C", "C", "C", "C", "C", "C", "C", "C", "C", "C", "C", "C", "C", "C", "C", "C", "C", "C", "C", "C", "C", "C", "C", "C", "C", "C", "C", "C", "C", "C", "C", "C", "C", "C", "C", "C", "C", "C", "C", "C", "C", "C", "C", "C", "C", "C", "C", "C", "C", "C", "C", "C", "C", "C", "C", "C", "C", "C", "C", "C", "C", "C", "C", "C", "C", "C", "C", "C", "C", "C", "C", "C", "C", "C", "C", "C", "C", "C", "C", "C", "C", "C", "C", "C", "C", "C", "C", "C", "C", "C", "C", "C", "C", "C", "C", "C", "C", "C", "C", "C", "C", "C", "C", "C", "C", "C", "C", "C", "C", "C", "C", "C", "C", "C", "C", "C", "C", "C", "C", "C", "C", "C", "C", "C", "C", "C", "C", "C", "C", "C", "C", "C", "C", "C", "C", "C", "C", "C", "C", "O", "O", "O", "O", "O", "O", "O", "O", "O", "O", "O", "O", "Ru", "Ru", "Ru", "Ru", "Ru", "Ru", "Ru", "Ru", "Ru", "Ru", "Ru", "Ru", "Ru", "Ru", "Ru", "Ru", "Ru", "Ru", "Ru", "Ru", "Ru", "Ru", "Ru", "Ru", "Ru", "Ru", "Ru", "Ru", "Ru", "Ru", "Ru", "Ru", "Ru", "Ru", "Ru", "Ru", "Ru", "Ru", "Ru"], "cartesian_positions_angstrom": [[-1.071, -4.159, -15.612], [-2.574, -2.018, -15.611], [-4.581, -6.296, -15.612], [-3.066, -8.437, -15.595], [-6.604, -10.571, -15.585], [-2.059, -6.29, -14.785], [-5.58, -8.418, -14.762], [-3.594, -4.158, -14.778], [-5.099, -2.033, -14.764], [-4.089, -10.576, -14.756], [-1.822, -3.134, -13.311], [-2.292, -9.488, -13.294], [-3.78, -7.3, -13.286], [-5.316, -5.264, -13.289], [-3.356, -0.971, -13.261], [-4.8, -9.444, -12.512], [-0.867, -1.03, -12.387], [-4.353, -3.151, -12.304], [-6.324, -7.355, -12.143], [-2.693, -5.167, -12.09], [-3.803, -1.825, -10.917], [-6.228, -5.72, -10.875], [-4.924, -7.832, -10.828], [-1.472, -2.055, -10.796], [-3.838, -5.867, -10.688], [-2.591, -3.844, -10.632], [-3.338, -9.488, -10.608], [-2.466, -7.568, -10.592], [-0.379, -0.161, -10.596], [-5.082, -3.728, -10.566], [-6.201, -9.763, -10.39], [-5.112, -10.631, -10.371], [-3.87, -1.652, -9.532], [-1.249, -5.326, -9.487], [-4.949, -8.129, -9.46], [-2.524, -4.486, -9.437], [-5.032, -4.437, -9.436], [-1.372, -1.685, -9.461], [-3.772, -5.326, -9.436], [-2.399, -8.072, -9.351], [-5.158, -0.851, -9.355], [-3.656, -8.926, -9.316], [-2.619, -0.828, -9.293], [-6.192, -8.948, -9.27], [-3.822, -2.664, -8.254], [-4.989, -7.127, -8.236], [-1.311, -2.671, -8.236], [-6.261, -6.257, -8.246], [-2.55, -3.547, -8.227], [-3.75, -6.259, -8.215], [-5.063, -3.532, -8.213], [-2.467, -7.12, -8.178], [-2.536, -10.67, -8.113], [-3.768, -9.808, -8.108], [-5.055, -10.678, -8.063], [-6.285, -9.803, -8.064], [-2.522, -4.453, -6.953], [-6.282, -5.341, -6.962], [-3.773, -5.341, -6.954], [-5.04, -4.446, -6.955], [-3.79, -1.79, -6.934], [-1.272, -1.791, -6.926], [-5.019, -8.008, -6.922], [-5.042, -0.908, -6.9], [-2.499, -8.002, -6.899], [-3.764, -8.89, -6.883], [-2.527, -0.909, -6.873], [-6.286, -8.895, -6.862], [-2.518, -3.571, -5.677], [-3.772, -6.221, -5.674], [-3.779, -2.682, -5.68], [-5.036, -3.573, -5.679], [-1.261, -2.686, -5.67], [-6.287, -6.222, -5.677], [-5.028, -7.114, -5.668], [-2.51, -7.112, -5.662], [-2.516, -10.686, -5.64], [-6.289, -9.79, -5.625], [-3.776, -9.796, -5.639], [-2.521, -0.009, -5.632], [-1.262, -1.786, -4.403], [-2.519, -4.452, -4.408], [-3.78, -5.341, -4.408], [-1.254, -5.337, -4.412], [-5.035, -4.442, -4.408], [-3.779, -1.784, -4.406], [-2.518, -8.006, -4.4], [-5.037, -0.895, -4.392], [-5.034, -8.009, -4.401], [-6.296, -8.903, -4.387], [-3.777, -8.904, -4.396], [-2.518, -0.891, -4.392], [0.0, 0.0, -3.147], [-1.259, -2.67, -3.147], [-2.518, -7.121, -3.147], [-3.777, -9.792, -3.147], [-2.518, 0.0, -3.147], [-3.777, -2.67, -3.147], [-5.036, -7.121, -3.147], [-6.294, -9.792, -3.147], [-5.036, -3.561, -3.147], [-6.294, -6.231, -3.147], [-2.518, -3.561, -3.147], [-3.777, -6.231, -3.147], [-6.294, -8.902, -1.888], [-5.036, -0.89, -1.888], [-1.259, -5.341, -1.888], [-2.518, -8.011, -1.888], [-3.777, -8.902, -1.888], [-2.518, -0.89, -1.888], [-3.777, -5.341, -1.888], [-5.036, -8.011, -1.888], [-3.777, -1.78, -1.888], [-5.036, -4.451, -1.888], [-1.259, -1.78, -1.888], [-2.518, -4.451, -1.888], [-5.036, -7.121, -0.629], [-6.294, -9.792, -0.629], [-5.036, -3.561, -0.629], [-6.294, -6.231, -0.629], [-2.518, -7.121, -0.629], [-3.777, -9.792, -0.629], [-2.518, -3.561, -0.629], [-3.777, -6.231, -0.629], [-2.518, 0.0, -0.629], [-3.777, -2.67, -0.629], [0.0, 0.0, -0.629], [-1.259, -2.67, -0.629], [-3.777, -5.341, 0.629], [-5.036, -8.011, 0.629], [-3.777, -1.78, 0.629], [-5.036, -4.451, 0.629], [-6.294, -5.341, 0.629], [-2.518, -8.011, 0.629], [-1.259, -1.78, 0.629], [-2.518, -4.451, 0.629], [-3.777, -8.902, 0.629], [-2.518, -0.89, 0.629], [-6.294, -8.902, 0.629], [-5.036, -0.89, 0.629], [-2.518, -3.561, 1.888], [-3.777, -6.231, 1.888], [-2.518, 0.0, 1.888], [-3.777, -2.67, 1.888], [-5.036, -3.561, 1.888], [-6.294, -6.231, 1.888], [0.0, 0.0, 1.888], [-1.259, -2.67, 1.888], [-2.518, -7.121, 1.888], [-3.777, -9.792, 1.888], [-5.036, -7.121, 1.888], [-6.294, -9.792, 1.888], [-1.259, -1.78, 3.147], [-2.518, -4.451, 3.147], [-3.777, -8.902, 3.147], [-2.518, -0.89, 3.147], [-3.777, -1.78, 3.147], [-5.036, -4.451, 3.147], [-6.294, -8.902, 3.147], [-5.036, -0.89, 3.147], [-1.259, -5.341, 3.147], [-2.518, -8.011, 3.147], [-3.777, -5.341, 3.147], [-5.036, -8.011, 3.147], [-3.774, -6.232, 4.379], [-2.517, -7.132, 4.385], [-3.772, -2.659, 4.403], [-5.033, -3.556, 4.399], [-6.292, -6.235, 4.399], [-5.036, -7.13, 4.402], [-1.256, -2.662, 4.4], [-2.511, -3.555, 4.41], [-6.292, -9.795, 4.41], [-3.779, -9.794, 4.416], [-2.515, -0.002, 4.412], [-0.002, -0.001, 4.415], [-3.771, -5.344, 5.618], [-2.518, -8.028, 5.63], [-5.026, -4.451, 5.639], [-6.3, -8.916, 5.665], [-6.287, -5.34, 5.653], [-3.773, -1.77, 5.664], [-2.509, -4.451, 5.664], [-5.037, -8.028, 5.668], [-3.784, -8.914, 5.686], [-1.255, -1.781, 5.668], [-2.518, -0.881, 5.679], [-5.043, -0.885, 5.683], [-3.754, -6.259, 6.822], [-2.516, -7.124, 6.836], [-3.76, -2.667, 6.895], [-6.277, -6.263, 6.9], [-4.993, -3.538, 6.904], [-5.037, -7.123, 6.915], [-1.247, -2.691, 6.923], [-6.327, -9.798, 6.951], [-2.504, -3.549, 6.953], [-5.056, -10.663, 6.974], [-2.545, -10.662, 6.984], [-3.8, -9.792, 7.006], [-3.688, -5.4, 8.017], [-4.938, -4.525, 8.041], [-2.56, -7.939, 8.081], [-6.218, -5.315, 8.08], [-3.811, -1.782, 8.124], [-1.257, -1.796, 8.155], [-6.354, -8.844, 8.152], [-5.062, -0.93, 8.196], [-2.524, -0.939, 8.196], [-5.1, -8.014, 8.196], [-2.484, -4.53, 8.206], [-3.802, -8.81, 8.272], [-3.677, -6.234, 9.15], [-2.492, -7.026, 9.176], [-3.83, -2.54, 9.243], [-1.288, -2.488, 9.326], [-6.454, -9.408, 9.381], [-5.334, -7.488, 9.457], [-5.076, -4.331, 9.463], [-5.867, -5.588, 9.456], [-2.624, -0.484, 9.476], [-5.036, -0.523, 9.571], [-2.505, -4.252, 9.575], [-3.723, -9.14, 9.646], [-5.013, -2.127, 10.773], [-1.476, -0.012, 10.94], [-5.601, -8.621, 10.943], [-3.62, -4.453, 11.089], [-2.992, -8.467, 11.855], [-2.51, -2.199, 11.882], [-1.071, -4.38, 11.942], [-4.012, -0.067, 11.932], [-4.554, -6.497, 11.985], [-4.768, -9.66, 13.353], [-4.324, -3.252, 13.366], [-0.78, -1.11, 13.382], [-6.318, -7.527, 13.417], [-2.809, -5.401, 13.44], [-1.789, -3.248, 14.21], [-7.296, -9.667, 14.213], [-3.294, -1.12, 14.212], [-5.328, -5.388, 14.236], [-3.785, -7.541, 14.253], [-5.563, -8.588, 15.794], [-2.03, -6.461, 15.817], [-5.061, -2.184, 15.789], [-1.525, -0.051, 15.772], [-3.546, -4.318, 15.775], [-4.046, -0.049, 16.614], [-3.047, -8.6, 16.636], [-1.026, -4.316, 16.636], [-2.541, -2.181, 16.629], [-4.546, -6.454, 16.637], [-4.812, -9.665, 18.186], [-6.311, -7.526, 18.187], [-4.295, -3.25, 18.191], [-0.776, -1.111, 18.183], [-2.788, -5.384, 18.196], [-3.296, -1.113, 19.036], [-2.294, -9.656, 19.024], [-5.303, -5.39, 19.033], [-1.773, -3.25, 19.016], [-3.794, -7.529, 19.021]]}, "structure_relaxed_in_r2scan": {"lattice_angstrom": [[-5.035, 0.0, 0.0], [-2.518, -10.682, 0.0], [-0.974, -2.249, 36.204]], "species": ["Ru", "Ru", "Ru", "Ru", "Ru", "Ru", "Ru", "Ru", "Ru", "Ru", "Ru", "Ru", "Ru", "Ru", "Ru", "Ru", "Ru", "Ru", "Ru", "Ru", "O", "O", "O", "O", "O", "O", "O", "O", "O", "O", "O", "O", "C", "C", "C", "C", "C", "C", "C", "C", "C", "C", "C", "C", "C", "C", "C", "C", "C", "C", "C", "C", "C", "C", "C", "C", "C", "C", "C", "C", "C", "C", "C", "C", "C", "C", "C", "C", "C", "C", "C", "C", "C", "C", "C", "C", "C", "C", "C", "C", "C", "C", "C", "C", "C", "C", "C", "C", "C", "C", "C", "C", "C", "C", "C", "C", "C", "C", "C", "C", "C", "C", "C", "C", "C", "C", "C", "C", "C", "C", "C", "C", "C", "C", "C", "C", "C", "C", "C", "C", "C", "C", "C", "C", "C", "C", "C", "C", "C", "C", "C", "C", "C", "C", "C", "C", "C", "C", "C", "C", "C", "C", "C", "C", "C", "C", "C", "C", "C", "C", "C", "C", "C", "C", "C", "C", "C", "C", "C", "C", "C", "C", "C", "C", "C", "C", "C", "C", "C", "C", "C", "C", "C", "C", "C", "C", "C", "C", "C", "C", "C", "C", "C", "C", "C", "C", "C", "C", "C", "C", "C", "C", "C", "C", "C", "C", "C", "C", "C", "C", "C", "C", "C", "C", "C", "C", "C", "C", "C", "C", "C", "C", "O", "O", "O", "O", "O", "O", "O", "O", "O", "O", "O", "O", "Ru", "Ru", "Ru", "Ru", "Ru", "Ru", "Ru", "Ru", "Ru", "Ru", "Ru", "Ru", "Ru", "Ru", "Ru", "Ru", "Ru", "Ru", "Ru", "Ru", "Ru", "Ru", "Ru", "Ru", "Ru", "Ru", "Ru", "Ru", "Ru", "Ru", "Ru", "Ru", "Ru", "Ru", "Ru", "Ru", "Ru", "Ru", "Ru"], "cartesian_positions_angstrom": [[-1.086, -4.204, -15.581], [-2.577, -2.078, -15.588], [-4.604, -6.344, -15.596], [-3.081, -8.482, -15.595], [-6.623, -10.621, -15.572], [-2.091, -6.346, -14.798], [-5.601, -8.466, -14.771], [-3.617, -4.221, -14.734], [-5.101, -2.077, -14.743], [-4.103, -10.62, -14.756], [-1.84, -3.172, -13.319], [-2.315, -9.533, -13.303], [-3.802, -7.376, -13.262], [-5.38, -5.32, -13.275], [-3.353, -1.005, -13.247], [-4.863, -9.513, -12.493], [-0.863, -1.077, -12.363], [-4.36, -3.194, -12.314], [-6.322, -7.431, -12.167], [-2.754, -5.213, -12.152], [-3.806, -1.805, -10.951], [-6.206, -5.722, -10.872], [-4.917, -7.839, -10.814], [-1.468, -2.072, -10.76], [-3.847, -5.883, -10.667], [-2.582, -3.864, -10.675], [-3.298, -9.499, -10.607], [-2.448, -7.549, -10.573], [-0.42, -0.159, -10.586], [-5.058, -3.681, -10.529], [-6.219, -9.772, -10.384], [-5.095, -10.61, -10.37], [-3.877, -1.646, -9.551], [-1.246, -5.328, -9.516], [-4.948, -8.135, -9.462], [-2.521, -4.464, -9.47], [-5.036, -4.426, -9.438], [-1.374, -1.682, -9.443], [-3.775, -5.326, -9.447], [-2.407, -8.072, -9.348], [-5.158, -0.841, -9.353], [-3.652, -8.944, -9.323], [-2.628, -0.817, -9.3], [-6.199, -8.956, -9.261], [-3.82, -2.664, -8.268], [-4.993, -7.126, -8.241], [-1.307, -2.67, -8.232], [-6.262, -6.251, -8.258], [-2.547, -3.542, -8.241], [-3.753, -6.249, -8.22], [-5.064, -3.538, -8.208], [-2.47, -7.116, -8.18], [-2.526, -10.672, -8.115], [-3.76, -9.815, -8.108], [-5.05, -10.68, -8.064], [-6.277, -9.805, -8.055], [-2.525, -4.45, -6.967], [-6.285, -5.335, -6.976], [-3.775, -5.34, -6.954], [-5.04, -4.442, -6.952], [-3.79, -1.789, -6.942], [-1.278, -1.793, -6.927], [-5.023, -8.004, -6.927], [-5.048, -0.911, -6.906], [-2.503, -7.995, -6.899], [-3.768, -8.887, -6.895], [-2.528, -0.905, -6.876], [-6.289, -8.888, -6.867], [-2.522, -3.57, -5.684], [-3.773, -6.22, -5.675], [-3.782, -2.685, -5.681], [-5.037, -3.571, -5.676], [-1.263, -2.687, -5.675], [-6.29, -6.218, -5.686], [-5.029, -7.105, -5.678], [-2.513, -7.105, -5.662], [-2.52, -10.688, -5.65], [-6.295, -9.787, -5.632], [-3.775, -9.791, -5.646], [-2.522, -0.004, -5.633], [-1.262, -1.789, -4.408], [-2.518, -4.451, -4.414], [-3.776, -5.337, -4.411], [-1.258, -5.337, -4.414], [-5.036, -4.45, -4.41], [-3.777, -1.785, -4.41], [-2.516, -8.002, -4.402], [-5.038, -0.897, -4.403], [-5.034, -8.004, -4.408], [-6.294, -8.896, -4.392], [-3.775, -8.896, -4.4], [-2.517, -0.895, -4.395], [0.0, 0.0, -3.147], [-1.259, -2.67, -3.147], [-2.518, -7.121, -3.147], [-3.777, -9.792, -3.147], [-2.518, 0.0, -3.147], [-3.777, -2.67, -3.147], [-5.036, -7.121, -3.147], [-6.294, -9.792, -3.147], [-5.036, -3.561, -3.147], [-6.294, -6.231, -3.147], [-2.518, -3.561, -3.147], [-3.777, -6.231, -3.147], [-6.294, -8.902, -1.888], [-5.036, -0.89, -1.888], [-1.259, -5.341, -1.888], [-2.518, -8.011, -1.888], [-3.777, -8.902, -1.888], [-2.518, -0.89, -1.888], [-3.777, -5.341, -1.888], [-5.036, -8.011, -1.888], [-3.777, -1.78, -1.888], [-5.036, -4.451, -1.888], [-1.259, -1.78, -1.888], [-2.518, -4.451, -1.888], [-5.036, -7.121, -0.629], [-6.294, -9.792, -0.629], [-5.036, -3.561, -0.629], [-6.294, -6.231, -0.629], [-2.518, -7.121, -0.629], [-3.777, -9.792, -0.629], [-2.518, -3.561, -0.629], [-3.777, -6.231, -0.629], [-2.518, 0.0, -0.629], [-3.777, -2.67, -0.629], [0.0, 0.0, -0.629], [-1.259, -2.67, -0.629], [-3.777, -5.341, 0.629], [-5.036, -8.011, 0.629], [-3.777, -1.78, 0.629], [-5.036, -4.451, 0.629], [-6.294, -5.341, 0.629], [-2.518, -8.011, 0.629], [-1.259, -1.78, 0.629], [-2.518, -4.451, 0.629], [-3.777, -8.902, 0.629], [-2.518, -0.89, 0.629], [-6.294, -8.902, 0.629], [-5.036, -0.89, 0.629], [-2.518, -3.561, 1.888], [-3.777, -6.231, 1.888], [-2.518, 0.0, 1.888], [-3.777, -2.67, 1.888], [-5.036, -3.561, 1.888], [-6.294, -6.231, 1.888], [0.0, 0.0, 1.888], [-1.259, -2.67, 1.888], [-2.518, -7.121, 1.888], [-3.777, -9.792, 1.888], [-5.036, -7.121, 1.888], [-6.294, -9.792, 1.888], [-1.259, -1.78, 3.147], [-2.518, -4.451, 3.147], [-3.777, -8.902, 3.147], [-2.518, -0.89, 3.147], [-3.777, -1.78, 3.147], [-5.036, -4.451, 3.147], [-6.294, -8.902, 3.147], [-5.036, -0.89, 3.147], [-1.259, -5.341, 3.147], [-2.518, -8.011, 3.147], [-3.777, -5.341, 3.147], [-5.036, -8.011, 3.147], [-3.775, -6.233, 4.383], [-2.518, -7.127, 4.388], [-3.775, -2.66, 4.404], [-5.033, -3.554, 4.406], [-6.294, -6.233, 4.399], [-5.036, -7.125, 4.403], [-1.258, -2.663, 4.408], [-2.515, -3.554, 4.413], [-6.294, -9.796, 4.412], [-3.78, -9.795, 4.421], [-2.517, -0.001, 4.414], [-0.004, 0.001, 4.421], [-3.772, -5.341, 5.618], [-2.52, -8.023, 5.632], [-5.025, -4.453, 5.65], [-6.303, -8.909, 5.664], [-6.287, -5.338, 5.656], [-3.773, -1.768, 5.668], [-2.511, -4.452, 5.671], [-5.038, -8.025, 5.67], [-3.782, -8.904, 5.688], [-1.259, -1.779, 5.68], [-2.518, -0.876, 5.689], [-5.045, -0.885, 5.695], [-3.76, -6.254, 6.818], [-2.52, -7.118, 6.832], [-3.764, -2.67, 6.897], [-6.282, -6.259, 6.899], [-4.997, -3.546, 6.917], [-5.037, -7.116, 6.912], [-1.248, -2.695, 6.925], [-6.326, -9.786, 6.947], [-2.506, -3.553, 6.954], [-5.051, -10.656, 6.979], [-2.542, -10.655, 6.991], [-3.796, -9.781, 7.001], [-3.691, -5.406, 8.019], [-4.945, -4.537, 8.054], [-2.567, -7.932, 8.072], [-6.216, -5.328, 8.089], [-3.812, -1.79, 8.124], [-1.265, -1.81, 8.156], [-6.358, -8.834, 8.141], [-5.065, -0.938, 8.193], [-2.526, -0.93, 8.193], [-5.106, -8.008, 8.187], [-2.485, -4.53, 8.201], [-3.801, -8.81, 8.264], [-3.68, -6.237, 9.151], [-2.481, -7.031, 9.161], [-3.845, -2.556, 9.221], [-1.285, -2.491, 9.317], [-6.424, -9.441, 9.339], [-5.317, -7.503, 9.445], [-5.091, -4.353, 9.484], [-5.873, -5.606, 9.475], [-2.61, -0.466, 9.449], [-5.06, -0.547, 9.565], [-2.511, -4.242, 9.541], [-3.7, -9.164, 9.604], [-4.976, -2.154, 10.793], [-1.517, -0.007, 10.957], [-5.597, -8.651, 10.931], [-3.614, -4.406, 11.09], [-3.044, -8.491, 11.841], [-2.528, -2.208, 11.89], [-1.037, -4.341, 11.949], [-4.072, -0.087, 11.943], [-4.575, -6.49, 11.964], [-4.8, -9.659, 13.349], [-4.339, -3.248, 13.396], [-0.808, -1.116, 13.395], [-6.327, -7.524, 13.394], [-2.825, -5.413, 13.416], [-1.808, -3.255, 14.21], [-7.298, -9.664, 14.193], [-3.32, -1.116, 14.214], [-5.347, -5.391, 14.23], [-3.793, -7.546, 14.239], [-5.573, -8.587, 15.79], [-2.05, -6.463, 15.82], [-5.078, -2.183, 15.812], [-1.538, -0.055, 15.784], [-3.565, -4.324, 15.777], [-4.058, -0.047, 16.633], [-3.063, -8.597, 16.644], [-1.046, -4.325, 16.651], [-2.561, -2.19, 16.645], [-4.567, -6.455, 16.65], [-4.824, -9.669, 18.187], [-6.324, -7.53, 18.184], [-4.318, -3.256, 18.186], [-0.795, -1.114, 18.177], [-2.808, -5.392, 18.195], [-3.318, -1.118, 19.035], [-2.306, -9.658, 19.029], [-5.321, -5.395, 19.047], [-1.797, -3.252, 19.029], [-3.809, -7.532, 19.035]]}}], "run_times": ["structure search with the learned potential PET-MAD, 4 runs (236 to 263 atoms): 1,144 to 2,389 s each on 16 vCPUs (AMD EPYC, Intel Xeon).", "r²SCAN relaxation in our DFT code (263 atoms): 2,167 s on 16 vCPUs (Intel Xeon).", "r²SCAN single point in our DFT code (263 atoms): 3,499 s on 16 vCPUs (Intel Xeon)."]}